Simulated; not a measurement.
{"material": "GaN with Zn on 37.5% of the cation sites and Mo on 12.5% of the cation sites, stress-free", "series": ["GaN with 3n Zn on cation sites and n Mo on cation sites, in a cell of 48 formula units, stress-free: the number n changes"], "method": "Plane-wave PAW DFT in our DFT code, with static nuclei, in a neutral periodic cell of 48 formula units, Ga24Zn18Mo6N48. Structures were searched with the learned potential PET-MAD, which also proposed the steps, and relaxed on r²SCAN+rVV10's forces at the k-point (¼, ¼, ¼). Values in r²SCAN, PBEsol and LDA are each relaxed again in that functional, on its own lattice, and HSE06's are single points on the r²SCAN+rVV10 structures. Energies, gaps and charges are taken on four k-points that include Γ, after a search for lower electronic states, which also tries spin in the main method, and in the others if the gap is narrow. A gap is between the last filled and the first empty level there, a defect's included. The smooth cutoff is centred at 570 eV, or 510 eV in HSE06. The cell's size and c/a are free, and it keeps its hexagonal or cubic shape. The cations are in one fixed quasi-random arrangement. Coordinations are Hoppe's effective ones, with their weighted bond lengths. The layered structure is the wurtzite's own cell, relaxed with each column's mean buckling held at zero, so it needn't be a minimum. Rock salt and zinc blende have a quasi-random arrangement of their own. Two cells' levels are lined up by the mean electrostatic potential at their N atoms. There is no vibrational, surface or interface energy.", "known_errors": ["The checks against measurements give mean differences, for r²SCAN+rVV10 unless another method is named. Our marks were set beforehand. A value's is in brackets, and changes between compositions or stresses have to be within 50% of their size, with 80% going the right way.", "The lattice constant a, against AlScN and GaScN films: 0.8% off on 13 values (mark 1%); the changes are 31% off; 9 of 9 go the right way. This met our marks.", "The ratio c/a, against AlScN, AlBN, GaScN and ZnMgO films: 0.9% off on 20 values (mark 1.5%); the changes are 33% off; 12 of 12 go the right way. This met our marks.", "The HSE06 gap, against AlScN, AlBN, AlYN and ZnMgO films: 12% off on 13 values (mark 10%); the changes are 39% off; 7 of 8 go the right way. This missed our marks.", "The dopant's share past which rock salt is lower than wurtzite, against where it first appears in films: 33% off on 4 values (mark 25%). This missed our marks. It's 49% against 35 to 40% in AlScN, 37% against 58% in ZnMgO, and 19% against 30% in AlCrN.", "Other dopants weren't checked, nor the effects of vacancies or strain.", "VASP's r²SCAN+rVV10 differs by 1% on 7 energies (of 339 meV per formula unit on average).", "In undoped crystals, on 33 energies (of 350 meV per formula unit on average), the differences from the RPA are 3% for r²SCAN+rVV10, 5% for r²SCAN, 9% for PBEsol, 6% for LDA and 4% for HSE06.", "A doped cell's stress-free phases are searched twice, the second time harder. So a lower form may remain.", "Another quasi-random arrangement of the dopants changed 36 energies between phases by 5% on average, and 27 meV per formula unit at most."], "doubts": ["Some of these results are doubtful; see the notes after them."], "energy_over_the_wurtzite_phase_meV_per_formula_unit": {"layered hexagonal (held flat)": {"r²SCAN+rVV10": 215.8, "r²SCAN": 223.9, "PBEsol": 201.1, "LDA": 203.5, "HSE06": 217.9, "methods_agree_on_the_sign": "yes"}, "rock salt": {"r²SCAN+rVV10": 493.9, "LDA": 489.2, "HSE06": 534.6, "methods_agree_on_the_sign": "yes among these, but there is no value in r²SCAN and PBEsol"}, "zinc blende": {"r²SCAN+rVV10": -42.7, "r²SCAN": -42.7, "PBEsol": -42.0, "LDA": -43.1, "HSE06": -50.0, "methods_agree_on_the_sign": "yes"}}, "lowest_of_these": {"r²SCAN+rVV10": "zinc blende", "r²SCAN": "zinc blende", "PBEsol": "zinc blende", "LDA": "zinc blende", "HSE06": "zinc blende"}, "changes": {"from": "GaN, stress-free", "the layered hexagonal (held flat) phase's energy over the wurtzite phase's, in meV per formula unit": {"r²SCAN+rVV10": -274.4, "r²SCAN": -271.5, "PBEsol": -267.0, "LDA": -283.5, "HSE06": -271.8, "methods_agree_on_the_sign": "yes"}, "the rock salt phase's energy over the wurtzite phase's, in meV per formula unit": {"r²SCAN+rVV10": -397.4, "LDA": -391.4, "HSE06": -420.5, "methods_agree_on_the_sign": "yes among these, but there is no value in r²SCAN and PBEsol"}, "the zinc blende phase's energy over the wurtzite phase's, in meV per formula unit": {"r²SCAN+rVV10": -56.4, "r²SCAN": -56.7, "PBEsol": -53.6, "LDA": -53.9, "HSE06": -68.9, "methods_agree_on_the_sign": "yes"}, "the wurtzite phase's gap, in eV": {"r²SCAN+rVV10": -2.37, "r²SCAN": -2.36, "PBEsol": -1.89, "LDA": -2.13, "HSE06": -2.75, "methods_agree_on_the_sign": "yes"}, "the wurtzite phase's last filled and first empty levels, in eV": {"HSE06": [1.18, -1.58]}}, "phases": {"wurtzite": {"search": "PET-MAD relaxed 51 starts, of which 51 kept this phase, and r²SCAN+rVV10 refined 2.", "r²SCAN+rVV10": {"a_A": 3.233, "c_A": 5.231, "c_over_a": 1.618, "mean_u": 0.3782, "least_and_most_buckling_of_a_column_A": [0.49, 0.73], "volume_per_cation_site_A3": 23.68, "by_element": {"Ga": {"coordination": 3.8, "bond_A": 1.937, "bader_charge_e": 1.66}, "Zn": {"coordination": 3.7, "bond_A": 2.005, "bader_charge_e": 1.13}, "Mo": {"coordination": 3.9, "bond_A": 1.878, "bader_charge_e": 2.19}, "N": {"coordination": 3.7, "bond_A": 1.952, "bader_charge_e": -1.53}}, "moment_muB": 1.0}, "r²SCAN": {"a_A": 3.243, "c_A": 5.247}, "PBEsol": {"a_A": 3.232, "c_A": 5.24}, "LDA": {"a_A": 3.197, "c_A": 5.191}, "gap_eV": {"r²SCAN+rVV10": 0.0, "r²SCAN": 0.0, "PBEsol": 0.0, "LDA": 0.0, "HSE06": 0.51}}, "layered hexagonal (held flat)": {"r²SCAN+rVV10": {"a_A": 3.338, "c_A": 4.75, "c_over_a": 1.423, "mean_u": 0.5, "least_and_most_buckling_of_a_column_A": [0.0, 0.0], "volume_per_cation_site_A3": 22.91, "by_element": {"Ga": {"coordination": 3.7, "bond_A": 1.951, "bader_charge_e": 1.68}, "Zn": {"coordination": 3.6, "bond_A": 2.007, "bader_charge_e": 1.14}, "Mo": {"coordination": 3.7, "bond_A": 1.907, "bader_charge_e": 2.19}, "N": {"coordination": 3.7, "bond_A": 1.963, "bader_charge_e": -1.54}}, "moment_muB": 2.0}, "r²SCAN": {"a_A": 3.342, "c_A": 4.783}, "PBEsol": {"a_A": 3.338, "c_A": 4.754}, "LDA": {"a_A": 3.307, "c_A": 4.706}, "gap_eV": {"r²SCAN+rVV10": 0.03, "r²SCAN": 0.05, "PBEsol": 0.0, "LDA": 0.0, "HSE06": 0.46}, "last_filled_and_first_empty_levels'_shifts_from_the_wurtzite_phase_eV": {"HSE06": [-0.06, -0.11]}}, "rock salt": {"search": "PET-MAD relaxed 51 starts, of which 9 kept this phase, and r²SCAN+rVV10 refined 2.", "r²SCAN+rVV10": {"a_A": 4.308, "volume_per_cation_site_A3": 19.98, "by_element": {"Ga": {"coordination": 5.2, "bond_A": 2.079, "bader_charge_e": 1.72}, "Zn": {"coordination": 5.3, "bond_A": 2.172, "bader_charge_e": 1.19}, "Mo": {"coordination": 4.2, "bond_A": 1.935, "bader_charge_e": 2.29}, "N": {"coordination": 4.9, "bond_A": 2.085, "bader_charge_e": -1.59}}}, "LDA": {"a_A": 4.27}, "gap_eV": {"r²SCAN+rVV10": 0.98, "LDA": 0.8, "HSE06": 1.69}, "last_filled_and_first_empty_levels'_shifts_from_the_wurtzite_phase_eV": {"HSE06": [-0.42, 0.77]}}, "zinc blende": {"search": "PET-MAD relaxed 51 starts, of which 51 kept this phase, and r²SCAN+rVV10 refined 2.", "r²SCAN+rVV10": {"a_A": 4.559, "volume_per_cation_site_A3": 23.69, "by_element": {"Ga": {"coordination": 3.8, "bond_A": 1.938, "bader_charge_e": 1.65}, "Zn": {"coordination": 3.7, "bond_A": 2.007, "bader_charge_e": 1.11}, "Mo": {"coordination": 3.9, "bond_A": 1.866, "bader_charge_e": 2.21}, "N": {"coordination": 3.7, "bond_A": 1.951, "bader_charge_e": -1.52}}}, "r²SCAN": {"a_A": 4.572}, "PBEsol": {"a_A": 4.56}, "LDA": {"a_A": 4.514}, "gap_eV": {"r²SCAN+rVV10": 0.49, "r²SCAN": 0.52, "PBEsol": 0.41, "LDA": 0.35, "HSE06": 1.04}, "last_filled_and_first_empty_levels'_shifts_from_the_wurtzite_phase_eV": {"HSE06": [0.05, 0.59]}}}, "r²SCAN+rVV10_structure_of_the_wurtzite_phase": {"cell_A": [[9.699, 0.0, 0.0], [0.0, 11.199, 0.0], [0.0, 0.0, 10.463]], "fractional_positions": {"Ga": "0.9998 0.0038 0.0085; 0.1593 0.2491 0.0009; 0.9980 0.9993 0.4918; 0.1647 0.2432 0.4932; 0.9945 0.1674 0.7531; 0.1605 0.4196 0.7475; 0.0007 0.6788 0.2574; 0.9908 0.5039 0.4985; 0.9889 0.6646 0.7553; 0.3396 0.1643 0.2524; 0.5130 0.4126 0.2502; 0.5055 0.2480 0.4811; 0.4945 0.9145 0.2533; 0.5135 0.9118 0.7465; 0.8361 0.2546 0.0066; 0.6676 0.9999 0.4954; 0.8329 0.2510 0.4988; 0.6778 0.1604 0.7470; 0.8365 0.4141 0.7522; 0.6823 0.5076 0.0047; 0.8422 0.9108 0.2499; 0.6679 0.5036 0.4867; 0.8286 0.7478 0.4968; 0.6661 0.6748 0.7513", "Zn": "0.9883 0.1623 0.2553; 0.9924 0.5059 0.9970; 0.1534 0.7460 0.0137; 0.1667 0.9184 0.2595; 0.1618 0.7513 0.4933; 0.3330 0.9853 0.0122; 0.5086 0.2462 0.0103; 0.3365 0.9971 0.4802; 0.5134 0.7432 0.0091; 0.3346 0.6885 0.2687; 0.3395 0.5026 0.4875; 0.4982 0.7532 0.4979; 0.3343 0.6736 0.7392; 0.6714 0.1729 0.2513; 0.8230 0.4129 0.2543; 0.8349 0.7418 0.0063; 0.6630 0.6700 0.2533; 0.8277 0.9086 0.7449", "Mo": "0.1641 0.4158 0.2502; 0.1613 0.9169 0.7453; 0.3327 0.1667 0.7498; 0.4971 0.4186 0.7440; 0.3340 0.4975 0.9992; 0.6689 0.9994 0.9987", "N": "0.9982 0.9989 0.1869; 0.1725 0.2578 0.1854; 0.9978 0.1672 0.4498; 0.1564 0.4118 0.4305; 0.0041 0.0019 0.6934; 0.1681 0.2489 0.6895; 0.0006 0.1680 0.9374; 0.1754 0.4127 0.9340; 0.0172 0.4972 0.1936; 0.1640 0.7505 0.1961; 0.9925 0.6627 0.4402; 0.1615 0.9216 0.4557; 0.0001 0.4978 0.6870; 0.1558 0.7589 0.7030; 0.0008 0.6666 0.9326; 0.1595 0.9226 0.9224; 0.3365 0.0058 0.1937; 0.4939 0.2523 0.1928; 0.3337 0.1754 0.4409; 0.5073 0.4131 0.4370; 0.3350 0.0033 0.7048; 0.5005 0.2492 0.6923; 0.3258 0.1732 0.9216; 0.4981 0.4186 0.9279; 0.3299 0.4918 0.1833; 0.4957 0.7573 0.1894; 0.3290 0.6661 0.4516; 0.5094 0.9222 0.4346; 0.3349 0.4908 0.6926; 0.5028 0.7534 0.6948; 0.3299 0.6460 0.9442; 0.5111 0.9243 0.9348; 0.6699 0.9944 0.1747; 0.8357 0.2520 0.1835; 0.6710 0.1662 0.4455; 0.8320 0.4152 0.4483; 0.6643 0.0035 0.6841; 0.8348 0.2501 0.6904; 0.6721 0.1629 0.9349; 0.8296 0.4119 0.9342; 0.6610 0.5000 0.1826; 0.8372 0.7502 0.1936; 0.6675 0.6642 0.4444; 0.8333 0.9169 0.4384; 0.6591 0.4939 0.6930; 0.8324 0.7424 0.6836; 0.6683 0.6603 0.9310; 0.8287 0.9292 0.9413"}}, "notes_on_the_results": {"doubts": ["The single point of the wurtzite phase gave no value in VASP.", "The search for electronic states lowered the wurtzite phase by 0.13 eV a cell in r²SCAN+rVV10, 0.12 eV a cell in r²SCAN, 0.04 eV a cell in PBEsol and 0.33 eV a cell in HSE06. The lower energy is used, but the atoms weren't relaxed again in that state.", "In r²SCAN+rVV10 the wurtzite phase has almost no gap, for which these k-points are few.", "The single point of the layered phase gave no value in VASP.", "The search for electronic states lowered the layered phase by 0.12 eV a cell in r²SCAN+rVV10, 0.14 eV a cell in r²SCAN and 0.48 eV a cell in HSE06. The lower energy is used, but the atoms weren't relaxed again in that state.", "In the layered phase our DFT code warned of uncompensated_moments.", "In r²SCAN+rVV10 the layered phase has almost no gap, for which these k-points are few.", "In r²SCAN, the rock salt phase distorted past our own limit of 0.40 Å rms. It ended 0.73 Å rms from that lattice's sites.", "In PBEsol, the rock salt phase distorted past our own limit of 0.40 Å rms. It ended 0.67 Å rms from that lattice's sites.", "The single point of the rock salt phase gave no value in VASP.", "The single point of the zinc blende phase gave no value in VASP.", "In the r²SCAN+rVV10 relaxation's own k-point and electronic state, the zinc blende phase lies at -47.7 meV per formula unit, and not -42.7."]}, "run_times": ["one phase's search with PET-MAD, and its r²SCAN+rVV10 relaxations in our DFT code, 6 runs (96 atoms): 158 to 762 s each on 8 vCPUs (AMD EPYC, AMD EPYC 9755, Intel Xeon).", "one route's r²SCAN+rVV10 relaxations and elastic bands in our DFT code, with starts and steps from PET-MAD (96 atoms): 11,099 s on 8 vCPUs (AMD EPYC 9755).", "r²SCAN+rVV10 single points in our DFT code, with a search for lower electronic states and Bader charges (96 atoms): 3,209 s on 8 vCPUs (AMD EPYC 9755).", "the phases, bands and saddle relaxed again in r²SCAN, in our DFT code, with steps from PET-MAD (96 atoms): 8,774 s on 8 vCPUs (AMD EPYC 9755).", "r²SCAN single points in our DFT code, with a search for lower electronic states (96 atoms): 5,107 s on 8 vCPUs (AMD EPYC 9755).", "the phases, bands and saddle relaxed again in PBEsol, in our DFT code, with steps from PET-MAD (96 atoms): 8,407 s on 8 vCPUs (AMD EPYC 9755).", "PBEsol single points in our DFT code, with a search for lower electronic states (96 atoms): 1,613 s on 8 vCPUs (AMD EPYC 9755).", "the phases, bands and saddle relaxed again in LDA, in our DFT code, with steps from PET-MAD (96 atoms): 7,095 s on 8 vCPUs (AMD EPYC 9755).", "LDA single points in our DFT code, with a search for lower electronic states (96 atoms): 1,256 s on 8 vCPUs (AMD EPYC 9755).", "HSE06 single points in our DFT code, with a search for lower electronic states (96 atoms): 371 s on one H100."]}